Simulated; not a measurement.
{"formula": "Mg2OSe", "space_group": "Pmmn", "property": "refractive index and optical absorption", "method": {"name": "r²SCAN by independent particles, moved to HSE06's gap, without excitons, local fields, phonons or spin–orbit coupling", "program": "dft", "known_error": "In our tests on 54 crystals with direct gaps over 1.2 eV, it missed the refractive index measured below the gap by 3% on average, while Abbe numbers were about a quarter too high, and absorption near the edge was often only half the measured."}, "notes": ["The onsets share the error of HSE06's gap. In our tests on 150 semiconductors to which it gave 1 to 4 eV, HSE06 missed the measured gap by 0.3 eV on average, and was up to about 1 eV too narrow in ionic ones.", "The remaining notes are on the crystal's structure and ground state.", "The gap in r²SCAN is typically 20 to 30% too narrow, by our tests."], "values": {"refractive_index_at_long_wavelengths": 2.18, "electronic_permittivity": 4.76, "refractive_index_at_589_nm": 2.26, "refractive_index_at_589_nm_by_polarisation": {"along a": 2.3, "along b": 2.26, "along c": 2.22}, "birefringence_at_long_wavelengths": 0.07, "birefringence_at_589_nm": 0.083, "abbe_number": 21, "onset_of_direct_absorption_at_1_per_μm_eV": 3.78, "onset_above_band_gap_eV": 0.21, "onset_of_direct_absorption_at_10_per_μm_eV": 4.92, "direct_absorption_at_589_nm_per_μm": 0, "efficiency_of_an_ideal_solar_cell_0.5_μm_thick_by_direct_absorption_percent": 0.4}, "structure": {"origin_choice": 2, "cell": {"a": 3.683, "b": 4.047, "c": 8.091}, "sites": [["Mg", "2a", 0.25, 0.25, 0.1697], ["Mg", "2b", 0.25, 0.75, 0.4538], ["O", "2a", 0.25, 0.25, 0.4237], ["Se", "2a", 0.25, 0.25, 0.8339]], "relaxed_in": "r²SCAN", "starting_structure": "a calculated one from the Alexandria database"}, "ground_state": {"method": "r²SCAN", "program": "dft", "energy_above_hull_meV_per_atom": 71, "magnetic_order": "none"}, "notes_on_the_results": {"notes": ["Every transition is moved up by 0.23 eV, which makes the least direct gap 3.62 eV, as in HSE06. The band gap in HSE06 is 3.57 eV, and without phonons nothing is absorbed between the two.", "The transition across r²SCAN's least direct gap, at Γ, is allowed: its Kane energy 2|p|²/m is 3.58 eV, as a mean over polarisations (11 along a, 0.00 along b and 0.00 along c).", "Some polarisation reaches 1 per μm at 3.64 eV, and at 4.34 eV all of them do, a spread of 0.70 eV. By axis, it is first reached at 3.64 eV along a, 4.34 eV along b and 4.00 eV along c.", "Up to 11 eV, the mean ε₂, smoothed, has a peak of 11 at 6.1 eV."]}, "run_times": {"this_property": ["HSE06 single point with band energies (8 atoms, 75 k-points, bands at 3 k-points): 26 s on 16 vCPUs (AMD EPYC).", "r²SCAN single point with independent-particle optics, 2 runs (8 atoms, 144 k-points): 8 s (1 k-point for the optics, 14 empty bands) and 1.7 min (26 empty bands) on 4 vCPUs (AMD EPYC).", "Together these used 14 vCPU-minutes."]}}